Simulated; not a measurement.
{"formula": "InGa3Te4", "space_group": "P6_3mc", "property": "band gap", "method": {"name": "HSE06, without phonons or spin–orbit coupling, but for the values that name the coupling", "program": "dft"}, "notes": ["The change that spin–orbit coupling makes to the gap is from HSE06 made self-consistent with it.", "In our tests on 16 gaps under 4 eV, HSE06 with the coupling was 0.2 eV narrower than measured on average, and it can be 1 eV narrower in an ionic crystal."], "structure": {"cell": {"a": 4.126, "c": 34.369}, "sites": [["In", "2a", 0, 0, 0], ["Ga", "2a", 0, 0, 0.0758], ["Ga", "2b", "1/3", "2/3", 0.2489], ["Ga", "2b", "1/3", "2/3", 0.3196], ["Te", "2a", 0, 0, 0.2131], ["Te", "2a", 0, 0, 0.3555], ["Te", "2b", "1/3", "2/3", 0.457], ["Te", "2b", "1/3", "2/3", 0.6119]], "relaxed_in": "r²SCAN+rVV10", "starting_structure": "a calculated one, made by putting other elements into a structure from the Materials Project or the Crystallography Open Database and relaxing it with the learned potential PET-OMat"}, "values": {"band_gap_eV": 0.91, "gap_type": "indirect", "valence_top_at": "Γ", "conduction_bottom_at": "M", "least_direct_gap_eV": 1.19, "least_direct_gap_at": "Γ", "band_gap_with_spin_orbit_eV": 0.8, "least_direct_gap_with_spin_orbit_eV": 1.08}, "ground_state": {"method": "r²SCAN+rVV10", "program": "dft", "energy_above_hull_meV_per_atom": 17, "band_gap_eV": 0.54, "band_gap_with_spin_orbit_eV": 0.44, "magnetic_order": "none"}, "notes_on_the_results": {"on_the_method": {"known_error": "In our tests on 27 semiconductors to which it gave under 1 eV, HSE06 missed the measured gap by 0.2 eV on average."}}, "run_times": {"this_property": ["HSE06 single point with band energies (16 atoms, 49 k-points, bands at 3 k-points): 62 s on 16 vCPUs (AMD EPYC).", "HSE06 single point (16 atoms, 16 k-points): 28 s on 16 vCPUs (AMD EPYC).", "HSE06+SOC single point (16 atoms, 16 k-points): 1.9 min on 32 vCPUs (AMD EPYC).", "Together these used 85 vCPU-minutes."]}}